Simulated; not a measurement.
{"property": "migration barrier of a dopant or an impurity", "host": "Cu", "host_structure": "fcc", "guest": "Al", "defect": "Al on a site of Cu, paired with a vacancy of Cu", "definition": "The highest point of the lowest path that was found on which the guest can travel without end in at least one direction, counted from the defect's lowest form (a form is a relaxed local minimum). As for diffusion in equilibrium, the path needn't pass through that form, though a guest that starts there has to get out of it first. Only paths on which the vacancy stays within 3.6 Å of the guest's site count, so the path has any way that the vacancy needs round the guest as well as their exchange. It leaves out the energy to form the vacancy.", "method": "Plane-wave PAW DFT in our DFT code, on the host's r²SCAN lattice, with the supercell fixed and all atoms free. Forms were relaxed from many starts and joined by climbing-image elastic bands, in r²SCAN at 420 eV, in 108 sites with 2×2×2 k-points. In all it took 7 relaxations and 9 bands in r²SCAN. r²SCAN's barrier is from single points on the deciding structures, at 520 eV with 4×4×4 k-points. It has no spin polarisation. There is no zero-point, thermal, spin–orbit or added dispersion term.", "known_errors": "r²SCAN missed 10 measured activation energies of solutes in Cu and Al by 0.23 eV on average (at worst 0.56 too low). No other host was checked. The search can miss a lower form or path. A second one, with other random starts and twice the effort, moved 3 of 97 barriers by over 0.1 eV. VASP, on the same structures, came within 0.02 eV of 18 r²SCAN barriers of closed-shell defects in hosts with a gap, on average, and 0.11 at worst.", "migration_barrier_eV": {"r2SCAN": 0.76}, "r2SCAN_barrier_is_for_travel": "in all three dimensions", "highest_hop_in_which_the_guest_moves": {"top_over_the_lowest_form_eV": {"r2SCAN": 0.67}, "top_over_its_own_lower_end_in_r2SCAN_as_relaxed_eV": 0.71}, "diffusion_by_thermal_vacancies": {"about": "The activation energy is the formation energy, less the binding (positive if they attract), plus the migration barrier, all in r²SCAN.", "r2SCAN_vacancy_formation_eV": 1.18, "r2SCAN_binding_of_the_lowest_pair_eV": 0.08, "r2SCAN_activation_energy_eV": 1.85}, "directions": {"about": "These are r²SCAN's as relaxed, and those by extent count from form A. Directions and planes are in the conventional cell, and stand for their equivalents, which together may span more dimensions than one path does. All but the lowest had a lighter search, and so are upper bounds.", "r2SCAN_barriers_by_extent_of_travel_eV": {"in all three dimensions": 0.77}}, "path": {"about": "Structures and energies here are r²SCAN's as relaxed, before the final single points, and energies count from form A. A letter stands for all of a form's copies by symmetry, and a hop may be taken either way. Up to five of the lowest forms are listed, with those on the path. Other atoms than those named may lie well off their sites.", "forms": {"A": {"r2SCAN_energy_eV": 0.0, "is": "Al on a site of Cu, with a site of Cu empty 2.5 Å from its own. Nearest to the guest are 11 Cu at 2.51 to 2.60 Å."}, "B": {"r2SCAN_energy_eV": -0.01, "is": "Al on a site of Cu, with a site of Cu empty 3.6 Å from its own. Nearest to the guest are 12 Cu at 2.54 Å."}}, "hops": [{"hop": 1, "between": ["A", "B"], "largest_moves": "Cu by 2.5 Å", "r2SCAN_energies_along_it_eV": [0.0, 0.17, 0.61, 0.77, 0.57, 0.17, -0.01], "is_the_highest": true}, {"hop": 2, "between": ["A", "A"], "largest_moves": "Al by 2.4 Å", "r2SCAN_energies_along_it_eV": [0.0, 0.15, 0.5, 0.71, 0.52, 0.15, 0.0]}], "a_sequence_of_hops_that_repeats": [1, 2, 1], "at_the_highest_saddle": "Nearest to the guest are 12 Cu at 2.48 to 2.72 Å."}, "r2SCAN_as_relaxed_by_sites_in_the_supercell_eV": {"108": 0.79}, "structures": {"about": "The cells are the host's r²SCAN ones. The atoms are those within 4.5 Å of the guest, in Å from it, as r²SCAN relaxed them. The saddle needn't lie beside the lowest form.", "space_group": "Fm-3m (225)", "conventional_cell_ang": [[3.577, 0.0, 0.0], [0.0, 3.577, 0.0], [0.0, 0.0, 3.577]], "supercell_ang": [[0.0, 0.0, 10.73], [10.73, 0.0, 0.0], [0.0, 10.73, 0.0]], "lowest_form": ["Al 0.00 0.00 0.00", "Cu 1.76 -0.03 -1.79", "Cu -0.03 1.76 1.79", "Cu 1.76 -0.03 1.79", "Cu -0.03 1.76 -1.80", "Cu 1.76 -1.82 0.00", "Cu -1.82 1.76 0.00", "Cu -0.04 -1.83 1.79", "Cu -1.83 -0.04 -1.79", "Cu -1.84 -0.04 1.79", "Cu -0.04 -1.83 -1.79", "Cu -1.83 -1.84 0.00", "Cu -0.02 3.51 0.00", "Cu 3.51 -0.02 0.00", "Cu -0.04 -0.04 3.58", "Cu -0.04 -0.04 -3.58", "Cu -0.04 -3.62 0.00", "Cu -3.62 -0.04 0.00", "Cu 3.51 1.75 1.77", "Cu 1.75 3.52 1.77", "Cu 1.75 3.52 -1.78", "Cu 3.52 1.74 -1.79", "Cu 1.75 1.75 3.57", "Cu 1.75 1.75 -3.58", "Cu -1.83 3.53 1.79", "Cu 3.53 -1.83 -1.79", "Cu 3.53 -1.83 1.79", "Cu -1.83 3.53 -1.79", "Cu -1.84 1.75 3.58", "Cu 1.75 -1.84 3.58", "Cu 1.75 -1.84 -3.58", "Cu -1.84 1.75 -3.58", "Cu -3.62 1.75 1.78", "Cu -3.62 1.75 -1.79", "Cu 1.75 -3.62 -1.79", "Cu 1.75 -3.62 1.78", "Cu -1.83 -1.83 3.57", "Cu -1.83 -1.83 -3.58", "Cu -3.62 -1.83 -1.79", "Cu -1.83 -3.62 1.79", "Cu -3.62 -1.83 1.79", "Cu -1.83 -3.62 -1.79"], "highest_saddle": ["Al 0.00 0.00 0.00", "Cu -1.77 1.74 0.00", "Cu 1.73 -0.08 1.81", "Cu 1.73 -0.08 -1.81", "Cu 1.72 -1.88 0.00", "Cu -0.09 1.66 1.95", "Cu -0.09 1.66 -1.95", "Cu -1.86 -0.10 1.79", "Cu -1.86 -0.10 -1.79", "Cu -0.06 -1.88 -1.78", "Cu -0.06 -1.88 1.78", "Cu -1.84 -1.88 0.00", "Cu 0.84 2.58 0.00", "Cu 3.47 -0.07 0.00", "Cu -0.07 -0.14 3.62", "Cu -0.07 -0.14 -3.62", "Cu -3.63 -0.08 0.00", "Cu -0.06 -3.70 0.00", "Cu 3.48 1.69 1.79", "Cu 3.48 1.69 -1.79", "Cu -1.82 3.47 1.79", "Cu -1.82 3.47 -1.79", "Cu 1.74 1.67 3.62", "Cu 1.74 1.67 -3.62", "Cu 3.50 -1.89 1.78", "Cu 3.50 -1.89 -1.78", "Cu 1.75 3.50 1.94", "Cu 1.75 3.50 -1.94", "Cu -3.63 1.69 1.77", "Cu -3.63 1.69 -1.77", "Cu 1.73 -1.90 3.57", "Cu 1.73 -1.90 -3.57", "Cu -1.89 1.68 3.61", "Cu -1.89 1.68 -3.61", "Cu 1.72 -3.70 1.77", "Cu 1.72 -3.70 -1.77", "Cu -1.86 -1.90 3.57", "Cu -1.86 -1.90 -3.57", "Cu -3.64 -1.89 1.77", "Cu -3.64 -1.89 -1.77", "Cu -1.84 -3.69 1.77", "Cu -1.84 -3.69 -1.77"]}, "warnings_in_any_run_including_those_set_aside": {"cutoff_below_recommended": "The cutoff of 420 eV is below the recommended 500 eV."}, "run_times": ["a stretch of the search, which is many r²SCAN relaxations and elastic bands, in our DFT code, 2 runs (107 atoms): 1,347 to 5,470 s each on 16 vCPUs (AMD EPYC).", "r²SCAN single point, at the higher cutoff and on the finer mesh, in our DFT code, 5 runs (107 atoms): 365 to 486 s each on 16 vCPUs (AMD EPYC).", "r²SCAN relaxation and single point of a cell without the pair, in our DFT code, 3 runs (107 to 108 atoms): 389 to 448 s each on 16 vCPUs (AMD EPYC)."]}